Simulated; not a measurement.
{"formula": "Sc2RuZn2", "space_group": "I4/mmm", "property": "surface energy and work function", "of": {"face": "(0 0 1)", "terminations": ["Sc, with Ru at 1.52 Å beneath it as cut", "Zn, with Zn at 1.29 Å beneath it as cut"]}, "method": {"name": "r²SCAN on a slab", "program": "dft", "known_error": "In our r²SCAN tests, work functions were 0.2 eV too low on average and up to 0.7 (37 faces of 16 crystals), and five elements' mean surface energies within 21% of measurement; compounds' are untested."}, "notes": ["The surface stress is rough: in our test on one face of a metal, it went from 0.8 to 1.9 N/m with the mesh and the thickness.", "The cut breaks 48.0 Sc–Zn (2.97 to 3.19 Å) bonds per nm², for the two new faces together.", "The slab's two sides differ, so its energy and stress are their means, and any pair of numbers is in the order of the terminations.", "The slab is bare and stoichiometric. A learned potential (PET-OMat) chose its cut and starting positions, from which r²SCAN relaxed it, with its middle held. A reconstruction may have been missed, and no other thickness was tried."], "caution": "Some of these results are doubtful; see the notes after them.", "values": {"mean_surface_energy_J_per_m2": 1.21, "work_function_eV": [3.23, 4.11], "mean_tensile_surface_stress_averaged_over_directions_N_per_m": 1.4, "outer_atoms_move_out_from_slab_middle_A": [{"Sc": -0.04}, {"Zn": -0.1}]}, "structure": {"cell": {"a": 3.229, "c": 16.26}, "sites": [["Sc", "4e", 0, 0, 0.4066], ["Ru", "2a", 0, 0, 0], ["Zn", "4e", 0, 0, 0.2103]], "relaxed_in": "r²SCAN", "starting_structure": "a calculated one, made by putting other elements into a structure from the Materials Project or the Crystallography Open Database and relaxing it with the learned potential PET-OMat", "slab": {"atoms": 10, "thickness_A": 16.3, "surface_cell": {"a": 3.23, "b": 3.23, "gamma": 90.0}}}, "ground_state": {"method": "r²SCAN", "program": "dft", "energy_above_hull_meV_per_atom": 44, "magnetic_order": "none"}, "notes_on_the_results": {"notes": ["The crystal itself has a stress across the face that comes to 0.5 N/m, so the surface stress may be off by about as much."]}, "run_times": {"this_property": ["The learned potential PET-OMat, first guess at the structure, which DFT may not use (5 atoms): 10 s on 4 vCPUs (AMD EPYC).", "The learned potential PET-OMat, screening and relaxations of candidate slabs, 3 runs (at most 112 atoms): from 64 s (1 face) to 2.2 min (14 faces) on 16 vCPUs (Intel Xeon), summing to 4.6 min.", "r²SCAN relaxation in a fixed cell, 4 runs (cell with vacuum): from 18 s (10 atoms, 144 k-points, 5 steps) to 2.9 min (60 atoms, 24 k-points, 6 steps) on 16 vCPUs, summing to 5.5 min.", "r²SCAN single point, 4 runs: from 55 s (10 atoms, 289 k-points, cell with vacuum) to 1.8 min (5 atoms, 2,499 k-points) on 4 vCPUs (Intel Xeon), summing to 5.4 min.", "r²SCAN single point, 4 runs: from 22 s (10 atoms, 1,296 k-points) to 1.9 min (60 atoms, 54 k-points, cell with vacuum) on 16 vCPUs (AMD EPYC), summing to 3.7 min.", "Together these used 4.0 vCPU-hours.", "These runs were for 4 cuts of its faces together."]}}